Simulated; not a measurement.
{"formula": "Sr2MnTaO6", "space_group": "C2/m", "property": "band gap", "method": {"name": "HSE06, without phonons or spin–orbit coupling, but for the values that name the coupling", "program": "dft", "known_error": "In our tests on 44 magnetic insulators of 3d metals, HSE06 missed the measured gap, mostly an edge of absorption, by 0.7 eV on average, and was usually too wide."}, "notes": ["Whether the gap is direct is judged in the zone of the magnetic cell, which is twice as large as the crystal's primitive cell and folds its bands.", "Excitations within a partly filled d shell can absorb light far below this gap.", "That is with the moments along c, and is only an estimate, since a magnet's band edges may be other states in the two methods.", "The remaining notes are on the crystal's structure and ground state.", "r²SCAN+U can choose the wrong magnetic order, or give one to a crystal that really has none."], "structure": {"cell": {"a": 9.771, "b": 5.587, "c": 9.737, "beta": 109.57}, "sites": [["Sr", "4i", 0.1171, 0, 0.3703], ["Sr", "4i", 0.3656, 0, 0.1171], ["Mn", "2a", 0, 0, 0], ["Mn", "2d", 0, 0.5, 0.5], ["Ta", "4i", 0.2579, 0, 0.7452], ["O", "4i", 0.124, 0, 0.8518], ["O", "4i", 0.4175, 0, 0.6521], ["O", "8j", 0.1255, 0.2456, 0.1173], ["O", "8j", 0.1509, 0.2442, 0.6101]], "relaxed_in": "r²SCAN+U (U = 1.7 eV on Mn)", "starting_structure": "a calculated one from the Materials Project"}, "values": {"band_gap_eV": 2.58, "gap_type": "direct", "least_direct_gap_eV": 2.58, "band_gap_with_spin_orbit_eV": 2.58, "sizes_of_the_largest_moments_within_atomic_spheres_μB": {"Mn": 3.32}}, "ground_state": {"method": "r²SCAN+U", "program": "dft", "energy_above_hull_meV_per_atom": 0, "band_gap_eV": 1.08, "band_gap_with_spin_orbit_eV": 1.08, "magnetic_order": "antiferromagnetic"}, "notes_on_the_results": {"notes": ["Spin–orbit coupling doesn't change the gap in r²SCAN+U on this structure, and so is taken not to change HSE06's."]}, "run_times": {"this_property": ["HSE06 single point with band energies (40 atoms, 18 k-points, bands at 8 k-points, spin-polarised): 1.9 min on 32 vCPUs (AMD EPYC)."]}}